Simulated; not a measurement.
{"formula": "WSe2", "space_group": "P6_3/mmc", "property": "point defect", "of": {"defect": "Mn on W's site"}, "method": {"name": "r²SCAN+rVV10 supercell at one k-point, searched from several starting structures in PBEsol, corrected for its size, and set against HSE06's band edges, with the energies of the states that are stable or nearly so from a larger supercell of 114 atoms", "program": "VASP 6.6.1, with our DFT code for the band edges and the permittivity, and pydefect 0.10.1 for the correction", "known_error": "Twenty-nine levels of Ti to Cu, nearly all in tetrahedral semiconductors, were 0.2 eV from measured ones on average, but both in gaps of over 3.5 eV were 0.8 too high; formation energies were 0.5 eV off for Schottky and Frenkel pairs, nearly all in halides, and a like calculation of neutral oxygen vacancies was 0.8 eV off; those tests had no larger supercell."}, "notes": ["Charges from +3 to −3 were calculated, in a supercell of 54 atoms whose images lie 9.9 Å apart. There, at one mean-value k-point, away from Γ, VASP relaxed 37 defect structures with PBEsol, and then, with r²SCAN+rVV10, the best at each charge that the defect held. A relaxation stops, often at its first step in the second functional, once it is predicted to gain under 4 meV more in the first or 8 meV in the second, and that gain is counted. One that runs out of steps may have up to 50 meV left. The size correction (after Kumagai and Oba) uses a static permittivity of 6.4 to 14.6 by axis.", "The remaining notes are on the crystal's structure and ground state.", "The gap in r²SCAN+rVV10 is typically 20 to 30% too narrow, by our tests."], "caution": "Some of these results are doubtful; see the notes after them.", "structure": {"cell": {"a": 3.3, "c": 13.149}, "sites": [["W", "2c", "1/3", "2/3", 0.25], ["Se", "4f", "1/3", "2/3", 0.6233]], "relaxed_in": "r²SCAN+rVV10", "starting_structure": "a measured one from the Crystallography Open Database"}, "values": {"host_band_gap_eV": 1.5, "stable_charges": [1, 0, -1, -2], "transition_levels": [{"charges": "+1/0", "above_valence_band_eV": 0.2, "below_conduction_band_eV": 1.3}, {"charges": "0/-1", "above_valence_band_eV": 0.92, "below_conduction_band_eV": 0.59}, {"charges": "-1/-2", "above_valence_band_eV": 1.39, "below_conduction_band_eV": 0.12}], "formation_energy_with_fermi_level_at_valence_band_top_eV": {"+1": 1.38, "0": 1.58, "-1": 2.49, "-2": 3.88, "-3": 5.71}, "formation_energy_with_fermi_level_in_mid_gap_eV": 1.58, "growth_for_these_energies": {"favours_the_defect": "most", "chemical_potentials_from_elements_at_0_K_eV": {"Mn": -1.67, "W": -1.45}, "in_equilibrium_with": ["solid MnSe₂ from our own calculations"]}, "unpaired_electrons": {"+1": 0, "0": 1, "-1": 2, "-2": 3}, "capture_of_a_carrier": {"charge_before": -1, "captures": "hole", "zero_phonon_line_eV": 0.91, "relaxation_energy_eV": 0.04, "mean_phonon_energy_meV": null, "huang_rhys_factor": null, "classical_barrier_to_nonradiative_capture_eV": null, "emission_peak_if_radiative_eV": 0.87, "emission_width_at_300_K_eV": 0.11}}, "ground_state": {"method": "r²SCAN+rVV10", "program": "our DFT code", "energy_above_hull_meV_per_atom": 0, "magnetic_order": "none"}, "notes_on_the_results": {"notes": ["Aligned by the mean electrostatic potential, HSE06's valence-band top lies 0.18 eV below r²SCAN+rVV10's, and its conduction-band bottom 0.20 eV above r²SCAN+rVV10's, whose gap is 1.12 eV with the supercell's settings. These values leave out spin–orbit coupling, which narrows the ground state's gap by 0.08 eV. Unless it is said below, a deep level stays put while those edges move, so its depth changes by that edge's shift.", "With r²SCAN+rVV10, VASP also relaxed the states that are stable or nearly so in a larger supercell, of 114 atoms whose images lie 14.4 Å apart, and corrected them likewise. That changed their energies by +0.01 eV at +1, +0.13 eV at 0, +0.05 eV at −1, −0.01 eV at −2 and +0.20 eV at −3. The results include those changes, while the structures, the relaxation that follows a capture and any other state's energy are the first cell's. Counting from the valence-band top, the first cell alone gave (+1/0) at 0.08 eV; (0/−1) at 0.99 eV; (−1/−2) at 1.45 eV. A still larger cell might move (+1/0) and the formation energy by up to as much again, either way.", "At a charge of +1, it has 6 Se at 2.43 Å, where W had 6 Se at 2.53 Å. At a charge of 0, with one unpaired electron and 66% of the atoms' spin on one Mn, it has 6 Se at 2.44 Å, where W had 6 Se at 2.53 Å. At a charge of −1, with two unpaired electrons and 71% of the atoms' spin on one Mn, it has 6 Se at 2.44 Å, where W had 6 Se at 2.53 Å. At a charge of −2, with three unpaired electrons and 77% of the atoms' spin on one Mn, it has 6 Se at 2.45 Å, where W had 6 Se at 2.53 Å.", "At a charge of −1 the defect can capture a hole from the valence-band top, which frees 0.91 eV. The atoms then move, by 1.2 amu^½ Å in mass-weighted distance, and give 0.04 eV to phonons, so the emission peaks at 0.87 eV. They relax too little within the cell for the phonons' energy to be told from noise, but by a classical estimate the band is 0.11 eV wide at half its height at 300 K. As it came, that energy is 19 meV, for a Huang–Rhys factor of 2.1, which is only for information. The two states' parabolas cross 4.8 eV up, which is the classical barrier to capture without light. Any error in HSE06's gap passes into these energies. This isn't the light of a transition within Mn's own d or f shells, which wasn't calculated. With so little relaxation the barrier can't be told from noise either. In our tests in GaN, this method's emission peaks were 0.15 to 0.9 eV too low.", "Where Mn has a partly filled d or f shell, its levels are less sure, since r²SCAN misplaces such a shell. That near the conduction-band bottom, and at so high a charge, (−1/−2) may not lie in the gap at all, given the error of the correction for the cell's size.", "At a charge of −3, where it isn't stable, the last carriers may be the band's own, which only so small a cell holds near the defect. The level (−1/−2) lies inside r²SCAN's own conduction band, and would leave the gap if it moved with that edge to HSE06's. Only the nearest neighbours are listed, so longer bonds may be left out."]}, "run_times": {"this_property": ["Our DFT code, r²SCAN single point, 2 runs (6 atoms): 4 s (363 k-points) and 6 s (98 k-points) on 4 vCPUs.", "Our DFT code, r²SCAN single point with band energies, 3 runs (6 atoms): from 4 s (98 k-points, bands at 27 k-points) to 15 s (243 k-points, bands at 4 k-points) on 4 vCPUs, summing to 28 s.", "Our DFT code, HSE06 single point with band energies (6 atoms, 128 k-points, bands at 3 k-points): 21 s on 16 vCPUs (AMD EPYC).", "Our DFT code, r²SCAN DFPT Γ-point phonons, permittivity and Born charges with their ground state (6 atoms, 128 k-points, 128-point k-mesh for the density and further k-points of its own for the field's response): 44 s on 4 vCPUs (AMD EPYC 9R45).", "pydefect, finite-size charge corrections, 45 runs: 2 to 3 s each on 4 vCPUs, summing to 1.7 min.", "Its runs, timed or not, include those on the perfect crystal, and any on an element, but not those behind its hull of competing phases."]}}